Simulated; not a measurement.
{"formula": "Zn3(PO4)2", "space_group": "C2/c", "property": "Seebeck coefficient against doping and temperature", "of": {"carriers": "holes"}, "method": {"name": "Boltzmann equation at a constant relaxation time, on HSE06's bands with spin–orbit coupling, as our own script fitted them to its levels and r²SCAN's", "program": "The DFT code and BoltzTraP2 26.3.1", "known_error": "In our only tests with gaps over 1 eV in r²SCAN, on three oxides and TiCoSb, whose gaps reach 2.2 eV, it fell short of all 14 measured coefficients, typically by a third. Our checks add no k-points between the lines that a note describes, so a value can occasionally be off by several times what they show, above all where many bands cross near an edge, as in a supercell."}, "notes": ["Each mass is that of one parabolic band with as many holes and the same conductivity or Seebeck coefficient.", "The values without an axis are for grains of all orientations side by side. In so low a symmetry the axes are the conductivity's principal ones, which are found anew at each doping and temperature.", "While one sign of carrier conducts, the coefficient depends on how the relaxation time changes with energy, and not on its length. The second set of values has scattering in proportion to the density of states, which in doped crystals missed measurements by more, nearly always falling short, and sometimes had the wrong sign.", "Doping only moves the Fermi level in the static crystal's bands, which is crude at 10²¹ per cm³. Phonon drag and polarons are left out, and whether the crystal can be so doped or so heated isn't calculated.", "The remaining notes are on the crystal's structure and ground state.", "The gap in r²SCAN is typically 20 to 30% too narrow, by our tests."], "caution": "Some of these results are doubtful; see the notes after them.", "structure": {"cell": {"a": 8.192, "b": 5.647, "c": 14.971, "beta": 105.07}, "sites": [["Zn", "4e", 0, 0.2479, 0.25], ["Zn", "8f", 0.2323, 0.4456, 0.9323], ["P", "8f", 0.1597, 0.4296, 0.6286], ["O", "8f", 0.0074, 0.4702, 0.3542], ["O", "8f", 0.1191, 0.1942, 0.5779], ["O", "8f", 0.209, 0.0813, 0.2789], ["O", "8f", 0.2173, 0.3931, 0.0629]], "relaxed_in": "r²SCAN", "starting_structure": "a measured one from the Crystallography Open Database"}, "values": {"net_doping_per_cm3": [1e+18, 1e+19, 1e+20, 1e+21], "seebeck_coefficient_microvolt_per_K": {"300 K": [678, 480, 284, 110], "600 K": [768, 570, 373, 184], "900 K": [823, 625, 427, 234]}, "seebeck_coefficient_with_scattering_by_density_of_states_microvolt_per_K": {"300 K": [627, 429, 234, 58], "600 K": [710, 512, 314, 124], "900 K": [767, 568, 370, 178]}, "seebeck_coefficient_by_axis_microvolt_per_K": {"best conducting": {"300 K": [673, 475, 279, 102], "600 K": [754, 556, 358, 168], "900 K": [805, 607, 409, 215]}, "second": {"300 K": [681, 483, 287, 114], "600 K": [768, 570, 372, 182], "900 K": [814, 615, 417, 222]}, "third": {"300 K": [698, 500, 305, 135], "600 K": [826, 628, 431, 249], "900 K": [895, 697, 499, 306]}}, "conductivity_over_relaxation_time_1e18_per_ohm_m_s": {"300 K": [0.007, 0.07, 0.69, 5.7], "600 K": [0.0048, 0.047, 0.47, 4.1], "900 K": [0.0034, 0.034, 0.34, 3.1]}, "conductivity_over_relaxation_time_by_axis_1e18_per_ohm_m_s": {"best conducting": {"300 K": [0.011, 0.11, 1.1, 8.5], "600 K": [0.0068, 0.068, 0.67, 5.7], "900 K": [0.0046, 0.046, 0.45, 4.0]}, "second": {"300 K": [0.0083, 0.083, 0.82, 6.9], "600 K": [0.0057, 0.057, 0.57, 5.0], "900 K": [0.0041, 0.04, 0.4, 3.7]}, "third": {"300 K": [0.0019, 0.019, 0.18, 1.8], "600 K": [0.0017, 0.017, 0.17, 1.6], "900 K": [0.0017, 0.017, 0.17, 1.7]}}, "fermi_level_below_the_valence_band_top_eV": {"300 K": [-0.14, -0.08, -0.02, 0.06], "600 K": [-0.35, -0.23, -0.11, 0.02], "900 K": [-0.58, -0.41, -0.23, -0.04]}, "conductivity_mass_in_electron_masses": {"300 K": [4.0, 4.0, 4.1, 4.9], "600 K": [5.9, 5.9, 6.0, 6.9], "900 K": [8.2, 8.2, 8.3, 9.0]}, "seebeck_mass_in_electron_masses": {"300 K": [4.2, 4.2, 4.2, 4.0], "600 K": [4.2, 4.2, 4.2, 4.2], "900 K": [4.3, 4.3, 4.3, 4.3]}, "highest_power_factor_over_relaxation_time_1e10_W_per_m_K2_s": {"300 K": 7.8, "600 K": 14, "900 K": 17}, "doping_at_that_power_factor_per_cm3": {"300 K": 5e+20, "600 K": 1e+21, "900 K": 1e+21}, "seebeck_coefficient_at_that_power_factor_microvolt_per_K": {"300 K": 162, "600 K": 184, "900 K": 234}, "gap_of_these_bands_eV": 5.57}, "ground_state": {"method": "r²SCAN", "program": "dft", "energy_above_hull_meV_per_atom": 0, "magnetic_order": "none"}, "notes_on_the_results": {"notes": ["The bands are r²SCAN's, corrected by a fit to HSE06's own levels at 36 k-points. Near the edges the fit misses a point that is left out of it by about 3 meV, on average.", "The bands have a gap of 5.57 eV, against a gap of 4.21 eV in r²SCAN with spin–orbit coupling.", "The sums count the calculated bands' states within 1.2 eV of the band edges, with BoltzTraP2's limit on the Fermi function's argument (fd._FD_XMAX) set to 60. For the second set, our script finds the mean squared velocity at each energy in bins of 0.005 meV, on up to eight randomly shifted k-meshes.", "BoltzTraP2 interpolated the bands from 771 k-points that symmetry leaves distinct, and misses further points near the edges by about 1 meV. The crystal's lattice planes lie up to 14.5 Å apart, so each k-point near a band edge was put on a line of 16 across the zone, at right angles to those planes. As a check, the sums were repeated with lines of half as many, and with a Fourier series that is smoother from one line to the next, each time with other random shifts. That changes the given tables of Seebeck coefficients and conductivities by 5% or less, with a coefficient's size taken as at least 86 μV/K and at most 500.", "The highest power factor is sought among the dopings of 10¹⁷ to 10²¹ per cm³ that give the coefficient the carriers' own sign, and leave the Fermi level within 0.5 eV of the gap. At 600 and 900 K it is still rising at one of those limits."]}, "run_times": {"this_property": ["r²SCAN+SOC single point with band energies, 13 runs (26 atoms, 32 k-points): from 22 s (bands at 8 k-points) to 6.4 min (bands at 77 k-points) on 16 vCPUs, summing to 31 min.", "Gaussian-process model of a hybrid's correction to the bands, 3 runs: 2 to 3 s each on 4 vCPUs (AMD EPYC), summing to 7 s.", "HSE06+SOC single point with band energies, 4 runs (26 atoms, 15 k-points, light settings): from 95 s (bands at 9 k-points) to 2.0 min (bands at 6 k-points) on 32 vCPUs (AMD EPYC), summing to 7.4 min.", "BoltzTraP2, band interpolation and Boltzmann transport, 3 runs (26 atoms, 15 bands): from 26 s (391 irreducible k-points) to 43 s (771 irreducible k-points) on 4 vCPUs (AMD EPYC), summing to 1.8 min.", "Together these used 12 vCPU-hours."]}}